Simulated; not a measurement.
{"formula": "Ag2IrF7", "space_group": "C2/c", "property": "Mössbauer parameters", "of": {"nucleus": "193Ir"}, "method": {"name": "r²SCAN", "program": "dft", "known_error": "These runs use's own PAW data, which differ from the ground state's."}, "notes": ["Spin–orbit coupling is left out, which can move the gradients at and beside Ir. In our tests it moved some heavy elements' by next to nothing, and Bi's in Bi₂Se₃ by over half.", "The remaining notes are on the crystal's structure and ground state.", "r²SCAN puts Cu's and Ag's filled d levels too high, so such a compound's gap is typically 1 to 2 eV too narrow, and can close."], "values": {"sites": {"Ir": {"isomer_shift_mm_per_s": -1.22, "quadrupole_splitting_mm_per_s": -8.1, "Vzz_1e21_V_per_m2": -52.3, "asymmetry": 0.18, "Vzz_axis": "at 90° to its shortest bond (to F)"}}}, "structure": {"cell": {"a": 13.072, "b": 6.235, "c": 9.018, "beta": 131.13}, "sites": [["Ag", "8f", 0.1931, 0.0799, 0.2747], ["Ir", "4e", 0, 0.6238, 0.25], ["F", "4e", 0, 0.9335, 0.25], ["F", "8f", 0.0944, 0.3537, 0.0314], ["F", "8f", 0.1178, 0.3688, 0.361], ["F", "8f", 0.1594, 0.3005, 0.7852]], "relaxed_in": "r²SCAN", "starting_structure": "a calculated one from the Alexandria database"}, "ground_state": {"method": "r²SCAN", "program": "dft", "energy_above_hull_meV_per_atom": 70, "magnetic_order": "none"}, "notes_on_the_results": {"notes": ["The parameters are for atoms at rest. Velocities are for the γ ray of 73 keV. The splitting has the sign of eQVzz, for the ground level's tabulated quadrupole moment Q of +751 mb (Stone, IAEA, INDC(NDS)-0833, 2021).", "By Löwdin's projections in the DFT code, Ir's d orbitals hold 6.50 electrons, and dxy + dx²−y² − (dxz + dyz)/2 − dz² is −0.70, with z along the axis of Vzz. These counts move charge from anions to cations, so they compare only between sites with like neighbours, and to about 0.03 electron. A positive imbalance makes Vzz more positive, but uneven p orbitals, which aren't counted, often outweigh it.", "The isomer shift is against Ir metal, from the density at the nucleus by a straight line that is fitted to the measured shifts of 7 sites. So few sites make the known error itself unsure, and five of them are complex ions, which we calculated in salts of our own choice."]}, "run_times": {"this_property": ["r²SCAN single point with electric field gradients (20 atoms, 144 k-points): 62 s on 4 vCPUs (Intel Xeon).", "r²SCAN single point (20 atoms, 144 k-points): 14 s on 16 vCPUs (AMD EPYC).", "Together these used 7.9 vCPU-minutes."]}}